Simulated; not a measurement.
{"material": "Sb(0001) on SiO₂(001) (α-cristobalite structure)", "family": "metal films on oxides and halides", "design": {"metal": "Sb(0001)", "substrate": "cristobalite-SiO2(001)"}, "interface": "Sb(0001) on SiO₂(001) (α-cristobalite structure)", "metal_structure": "α-arsenic", "model": "A clean film on a clean face, at 0 K. It is strained to a common cell with at least six of its atoms to a layer, and never to a smaller one or a multiple of that, even where the two lattices match, so it usually meets the face at many different sites. The work of adhesion is the work to part them, or twice the metal's surface energy if that is less. The contact angle follows from it by the Young–Dupré equation.", "method": "r²SCAN+rVV10 with PAW, in the DFT code. The learned potential PET-MAD searched for the face's reconstruction and the film's placing, and DFT relaxed the lowest that it found, with the ceramic's lower half held and the film's outer layers rigid. There is no dipole correction. The film was laid on two reconstructions. The first is from a search of the face's smallest cell, and the second is the lowest that fits this cell from further searches, of larger cells too. The work is counted from the more stable interface, which is the second, to the lower of the two bare slabs and of the two free films. The structures, the distances and the work before the sides relax are that interface's. The ceramic's surface energy is that of the lowest reconstruction that PET-MAD found in short searches of the face's smallest cell and of larger ones, by r²SCAN+rVV10, with its own PAW datasets and a smooth cutoff centred on 540 eV. It was relaxed on the slab's top, and the underside's share was taken off, so that the value is for a slab with it on both faces. A longer search might lower it. Each material's crystal, the ceramic's surface energy and the metal's were calculated once beforehand, and aren't among this design's timed runs. The crystals are from the DFT code, and a surface energy whose method isn't given above is from the DFT code.", "check_against_measurements": {"summary": "The work of adhesion was compared with published wetting, mostly read at second hand (Harding 1970, Ogino 1973, Li 1992, Gladkikh 2015, and others). Nearly all is of liquid drops, whose works were divided by 0.78, the median ratio of the liquids' measured tensions to the calculated surface energies. On 46 pairs, changes were 0.73 J/m² off, against 0.84 for predicting none, but changes of substrate alone were no better than predicting none, and Fe, Co and Ni on silica came out about 1 J/m² too low. So the least change is supported only for a change of metal. A single contact angle, fitted to all pairs, does better, at 0.60. Pairs that reacted in the laboratory were left out, though some are allowed here, such as Ti on MgO. The angle was not scored, and the height and the barrier are unchecked. Three pairs that were found later, on Y₂O₃ and BaTiO₃, were missed by 0.4 to 0.6 J/m², and leave those figures nearly as they are. Only 16 of the listed crystals were compared, so the rest are unchecked, as are films of Sb, Bi and compounds.", "properties": {"work of adhesion": {"bar": "missed, with an error in a change of 0.73 J/m² where at most 0.45 was allowed, and 73% of signs right where 80% were needed", "least_change_taken_as_resolved": "0.8 J/m²"}}, "failed": {"a work of adhesion's change between two substrates": "an error in a change of 0.68 J/m², against a bar of 0.45 and 0.60 for predicting no change"}}, "warnings": ["To fit the cell, the film is strained by over 7% in one direction, far more than a thick film would hold. The work to part is that strained film's, while the metal's surface energy, which sets the contact angle and caps the work of adhesion, is the unstrained one."], "caution": "Some of these results are doubtful; see the notes after them.", "work_of_adhesion_J_per_m2": 0.15, "work_to_part_J_per_m2": 0.15, "work_to_part_before_sides_relax_J_per_m2": 0.15, "work_to_part_by_PET_MAD_J_per_m2": 0.1, "given_back_as_sides_relax_J_per_m2": {"film": 0.0, "ceramic": 0.0}, "contact_angle_degrees": 120, "metal_surface_energy_J_per_m2": 0.3, "ceramic_surface_energy_mean_of_both_faces_J_per_m2": 0.92, "first_layer_above_highest_ceramic_atom_angstrom": 2.7, "first_layer_to_nearest_ceramic_atom": {"Sb–O": {"least_angstrom": 3.34, "mean_angstrom": 3.73, "film_atoms": 6, "film_atoms_near_the_least": 4, "near_means_within_angstrom": 0.35}, "Sb–Si": {"least_angstrom": 3.98, "mean_angstrom": 4.43, "film_atoms": 6, "film_atoms_near_the_least": 2, "near_means_within_angstrom": 0.35}}, "in_the_top_angstrom_of_a_cell_of_the_bare_face": "2 O, over the 4 cells that the film spans, for the reconstruction under the film", "area_angstrom2": 95.9, "film_principal_strains": [0.0668, -0.0761], "angle_as_laid_between_film_shortest_in_plane_bond_and_face_shortest_repeat_degrees": 11.3, "k_mesh": [4, 2, 1], "electron_barrier_with_HSE06_edges_eV": 2.35, "ceramic_HSE06_gap_on_its_mesh_eV": 7.63, "barrier_range_over_the_middle_atoms_eV": 0.38, "barrier_definition": "The bulk's HSE06 conduction edge, lined up on the electrostatic potential at the slab's middle atoms, less the slab's r²SCAN+rVV10 Fermi level. The range is the span of those atoms' line-ups. That span is between single sites of a thin, relaxed slab, and isn't the mean's error. In 173 test designs the innermost atoms alone moved the mean by at most about 0.25 eV.", "crystals": ["SiO₂ is indexed in P41212, with a = 4.897 Å, c = 6.746 Å, as DFT relaxed it. It started from the Crystallography Open Database's entry 9009686, which PET-MAD relaxed first.", "Sb is indexed in R-3m, with a = 4.328 Å, c = 11.344 Å, as DFT relaxed it. It started from the Crystallography Open Database's entry 9009655, which PET-MAD relaxed first."], "structure_relaxed_by_PET_MAD": {"cell_angstrom": [[4.897, 4.897, 0.0], [-9.794, 9.794, 0.0], [0.0, 0.0, 36.097]], "elements": ["O", "O", "O", "O", "Si", "Si", "Si", "Si", "O", "O", "O", "O", "O", "O", "O", "O", "Si", "Si", "Si", "Si", "O", "O", "O", "O", "O", "O", "O", "O", "Si", "Si", "Si", "Si", "O", "O", "O", "O", "O", "O", "O", "O", "Si", "Si", "Si", "Si", "O", "O", "O", "O", "O", "O", "O", "O", "Si", "Si", "Si", "Si", "O", "O", "O", "O", "O", "O", "O", "O", "Si", "Si", "Si", "Si", "O", "O", "O", "O", "O", "O", "O", "O", "Si", "Si", "Si", "Si", "O", "O", "O", "O", "O", "O", "O", "O", "Si", "Si", "Si", "Si", "O", "O", "O", "O", "Sb", "Sb", "Sb", "Sb", "Sb", "Sb", "Sb", "Sb", "Sb", "Sb", "Sb", "Sb", "Sb", "Sb", "Sb", "Sb", "Sb", "Sb", "Sb", "Sb", "Sb", "Sb", "Sb", "Sb", "Sb", "Sb", "Sb", "Sb", "Sb", "Sb", "Sb", "Sb", "Sb", "Sb", "Sb", "Sb"], "positions_angstrom": [[-3.75, 6.499, 5.5], [-3.75, 11.396, 5.5], [1.147, 1.602, 5.5], [1.147, 6.499, 5.5], [-3.356, 7.783, 6.191], [-3.356, 12.68, 6.191], [1.541, 2.886, 6.191], [1.541, 7.783, 6.191], [-1.885, 8.407, 6.319], [-6.782, 8.407, 6.319], [3.012, 3.51, 6.319], [-1.885, 3.51, 6.319], [-4.295, 8.673, 7.143], [-4.295, 13.57, 7.143], [0.602, 3.776, 7.143], [0.602, 8.673, 7.143], [-0.948, 8.866, 7.555], [-5.844, 8.866, 7.555], [3.949, 3.969, 7.555], [-0.948, 3.969, 7.555], [-1.179, 5.502, 7.981], [-1.179, 10.399, 7.981], [-6.076, 10.399, 7.981], [3.718, 5.502, 7.981], [-1.294, 7.955, 8.854], [-6.191, 7.955, 8.854], [-6.191, 12.852, 8.854], [-1.294, 3.058, 8.854], [-1.528, 6.412, 9.265], [-1.528, 11.31, 9.265], [-6.425, 11.31, 9.265], [3.369, 6.412, 9.265], [-3.078, 6.21, 9.672], [-3.078, 11.106, 9.672], [-7.975, 11.106, 9.672], [1.819, 6.21, 9.672], [-0.628, 6.034, 10.552], [-5.525, 6.034, 10.552], [-5.525, 10.931, 10.552], [-0.628, 1.137, 10.552], [-3.978, 5.818, 10.955], [-3.978, 10.715, 10.955], [0.919, 0.921, 10.955], [0.919, 5.818, 10.955], [-3.75, 9.169, 11.356], [-8.647, 9.169, 11.356], [1.147, 4.272, 11.356], [-3.75, 4.272, 11.356], [-3.644, 6.714, 12.259], [-3.603, 11.629, 12.239], [1.244, 1.817, 12.261], [1.304, 6.732, 12.236], [-3.461, 8.268, 12.645], [-3.468, 13.173, 12.696], [1.433, 3.37, 12.645], [1.435, 8.276, 12.695], [-1.955, 8.544, 13.099], [-6.905, 8.482, 13.379], [2.943, 3.63, 13.096], [-2.005, 3.6, 13.382], [-4.378, 8.679, 13.89], [-4.504, 13.526, 13.869], [0.522, 3.798, 13.888], [0.395, 8.609, 13.871], [-1.094, 8.798, 14.419], [-5.833, 8.769, 14.547], [3.798, 3.898, 14.417], [-0.93, 3.88, 14.551], [-1.094, 5.351, 15.189], [-1.313, 10.279, 15.032], [-6.0, 10.249, 15.163], [3.553, 5.378, 15.026], [-1.562, 7.825, 15.631], [-5.79, 7.777, 15.828], [-6.455, 12.718, 15.633], [-0.881, 2.87, 15.818], [-1.304, 6.421, 16.36], [-6.086, 6.291, 16.35], [-6.21, 11.304, 16.347], [-1.194, 1.39, 16.342], [-2.483, 5.979, 17.367], [-2.494, 11.244, 17.302], [-7.397, 10.853, 17.341], [2.407, 6.369, 17.305], [-0.098, 6.597, 17.418], [-5.011, 5.73, 17.413], [-5.004, 11.457, 17.409], [-0.127, 0.802, 17.396], [-3.65, 4.902, 17.438], [-3.662, 12.317, 17.427], [-8.559, 9.77, 17.424], [1.248, 7.451, 17.429], [-8.488, 8.598, 18.616], [-8.499, 8.599, 16.27], [-3.568, 3.725, 18.623], [-3.591, 3.736, 16.276], [-0.496, 8.167, 21.308], [3.634, 9.013, 21.309], [-3.726, 11.427, 21.32], [0.349, 12.245, 21.332], [-6.994, 14.71, 21.282], [-2.904, 15.558, 21.32], [2.72, 11.359, 22.851], [1.909, 7.29, 22.785], [-0.541, 14.626, 22.834], [-1.362, 10.536, 22.838], [-3.793, 17.92, 22.838], [-4.616, 13.825, 22.792], [0.902, 9.545, 25.305], [0.086, 5.465, 25.305], [-2.363, 12.81, 25.305], [-3.179, 8.729, 25.305], [-5.627, 16.075, 25.305], [-6.443, 11.994, 25.305], [-0.73, 7.913, 26.815], [3.35, 8.729, 26.815], [-3.995, 11.178, 26.815], [0.086, 11.994, 26.815], [-7.26, 14.442, 26.815], [-3.179, 15.258, 26.815], [2.534, 11.178, 29.086], [1.718, 7.097, 29.086], [-0.73, 14.442, 29.086], [-1.546, 10.362, 29.086], [-3.995, 17.707, 29.086], [-4.811, 13.626, 29.086], [0.902, 9.545, 30.596], [0.086, 5.465, 30.596], [-2.363, 12.81, 30.596], [-3.179, 8.729, 30.596], [-5.627, 16.075, 30.596], [-6.443, 11.994, 30.596]]}, "structure_relaxed_by_DFT": {"cell_angstrom": [[4.897, 4.897, 0.0], [-9.794, 9.794, 0.0], [0.0, 0.0, 36.097]], "elements": ["O", "O", "O", "O", "Si", "Si", "Si", "Si", "O", "O", "O", "O", "O", "O", "O", "O", "Si", "Si", "Si", "Si", "O", "O", "O", "O", "O", "O", "O", "O", "Si", "Si", "Si", "Si", "O", "O", "O", "O", "O", "O", "O", "O", "Si", "Si", "Si", "Si", "O", "O", "O", "O", "O", "O", "O", "O", "Si", "Si", "Si", "Si", "O", "O", "O", "O", "O", "O", "O", "O", "Si", "Si", "Si", "Si", "O", "O", "O", "O", "O", "O", "O", "O", "Si", "Si", "Si", "Si", "O", "O", "O", "O", "O", "O", "O", "O", "Si", "Si", "Si", "Si", "O", "O", "O", "O", "Sb", "Sb", "Sb", "Sb", "Sb", "Sb", "Sb", "Sb", "Sb", "Sb", "Sb", "Sb", "Sb", "Sb", "Sb", "Sb", "Sb", "Sb", "Sb", "Sb", "Sb", "Sb", "Sb", "Sb", "Sb", "Sb", "Sb", "Sb", "Sb", "Sb", "Sb", "Sb", "Sb", "Sb", "Sb", "Sb"], "positions_angstrom": [[-3.75, 6.499, 5.5], [-3.75, 11.396, 5.5], [1.147, 1.602, 5.5], [1.147, 6.499, 5.5], [-3.356, 7.783, 6.191], [-3.356, 12.68, 6.191], [1.541, 2.886, 6.191], [1.541, 7.783, 6.191], [-1.885, 8.407, 6.319], [-6.782, 8.407, 6.319], [3.012, 3.51, 6.319], [-1.885, 3.51, 6.319], [-4.295, 8.673, 7.143], [-4.295, 13.57, 7.143], [0.602, 3.776, 7.143], [0.602, 8.673, 7.143], [-0.948, 8.866, 7.555], [-5.844, 8.866, 7.555], [3.949, 3.969, 7.555], [-0.948, 3.969, 7.555], [-1.179, 5.502, 7.981], [-1.179, 10.399, 7.981], [-6.076, 10.399, 7.981], [3.718, 5.502, 7.981], [-1.294, 7.955, 8.854], [-6.191, 7.955, 8.854], [-6.191, 12.852, 8.854], [-1.294, 3.058, 8.854], [-1.528, 6.412, 9.265], [-1.528, 11.31, 9.265], [-6.425, 11.31, 9.265], [3.369, 6.412, 9.265], [-3.078, 6.21, 9.672], [-3.078, 11.106, 9.672], [-7.975, 11.106, 9.672], [1.819, 6.21, 9.672], [-0.628, 6.034, 10.552], [-5.525, 6.034, 10.552], [-5.525, 10.931, 10.552], [-0.628, 1.137, 10.552], [-3.978, 5.818, 10.955], [-3.978, 10.715, 10.955], [0.919, 0.921, 10.955], [0.919, 5.818, 10.955], [-3.75, 9.169, 11.356], [-8.647, 9.169, 11.356], [1.147, 4.272, 11.356], [-3.75, 4.272, 11.356], [-3.64, 6.716, 12.253], [-3.589, 11.627, 12.232], [1.255, 1.82, 12.254], [1.309, 6.732, 12.232], [-3.45, 8.268, 12.646], [-3.452, 13.171, 12.694], [1.448, 3.372, 12.647], [1.445, 8.276, 12.695], [-1.936, 8.54, 13.068], [-6.882, 8.491, 13.35], [2.962, 3.639, 13.071], [-1.988, 3.6, 13.357], [-4.36, 8.685, 13.89], [-4.49, 13.515, 13.86], [0.536, 3.797, 13.887], [0.403, 8.624, 13.858], [-1.09, 8.812, 14.402], [-5.823, 8.783, 14.54], [3.81, 3.908, 14.406], [-0.924, 3.89, 14.544], [-1.094, 5.373, 15.144], [-1.323, 10.301, 14.986], [-5.995, 10.27, 15.127], [3.583, 5.398, 14.987], [-1.573, 7.838, 15.598], [-5.8, 7.784, 15.809], [-6.472, 12.729, 15.602], [-0.892, 2.884, 15.807], [-1.319, 6.431, 16.333], [-6.103, 6.295, 16.328], [-6.222, 11.315, 16.327], [-1.199, 1.395, 16.326], [-2.52, 5.984, 17.298], [-2.523, 11.24, 17.251], [-7.424, 10.86, 17.284], [2.372, 6.347, 17.235], [-0.117, 6.596, 17.387], [-5.034, 5.704, 17.369], [-5.021, 11.464, 17.384], [-0.142, 0.808, 17.38], [-3.666, 4.891, 17.413], [-3.678, 12.323, 17.427], [-8.575, 9.774, 17.426], [1.233, 7.444, 17.407], [-8.489, 8.603, 18.6], [-8.526, 8.605, 16.259], [-3.561, 3.718, 18.584], [-3.612, 3.726, 16.242], [-0.533, 8.151, 21.31], [3.621, 8.993, 21.295], [-3.744, 11.399, 21.303], [0.332, 12.228, 21.304], [-7.02, 14.688, 21.264], [-2.927, 15.548, 21.308], [2.691, 11.336, 22.841], [1.887, 7.274, 22.768], [-0.563, 14.607, 22.816], [-1.382, 10.529, 22.825], [-3.818, 17.903, 22.828], [-4.64, 13.804, 22.772], [0.896, 9.541, 25.26], [0.08, 5.46, 25.26], [-2.369, 12.806, 25.26], [-3.185, 8.725, 25.26], [-5.634, 16.07, 25.26], [-6.45, 11.99, 25.26], [-0.736, 7.909, 26.77], [3.344, 8.725, 26.77], [-4.001, 11.174, 26.77], [0.08, 11.99, 26.77], [-7.266, 14.438, 26.77], [-3.185, 15.254, 26.77], [2.528, 11.174, 29.041], [1.712, 7.093, 29.041], [-0.737, 14.438, 29.041], [-1.553, 10.358, 29.041], [-4.001, 17.703, 29.041], [-4.817, 13.622, 29.041], [0.896, 9.541, 30.551], [0.08, 5.46, 30.551], [-2.369, 12.806, 30.551], [-3.185, 8.725, 30.551], [-5.634, 16.07, 30.551], [-6.45, 11.99, 30.551]]}, "notes_on_the_results": {"warnings": ["The face's reconstructions come from short searches, so the film or the bare face may prefer yet another."]}, "run_times": ["search of a film's placings with PET-MAD (132 atoms): 167 s on 16 vCPUs (AMD EPYC).", "r²SCAN+rVV10 relaxation of a slab, 6 runs (36 to 132 atoms): 26 to 1,114 s each on 16 vCPUs (AMD EPYC).", "r²SCAN+rVV10 single point of a bare slab, 2 runs (96 atoms): 32 to 35 s each on 16 vCPUs (AMD EPYC).", "r²SCAN+rVV10 single point of a bare film in the DFT code, 2 runs (36 atoms): 93 to 285 s each on 16 vCPUs (Intel Xeon).", "r²SCAN+rVV10 single point of a joined cell, 2 runs (132 atoms): 176 to 236 s each on 16 vCPUs (Intel Xeon).", "r²SCAN+rVV10 single point of a crystal (12 atoms): 40 s on 16 vCPUs (Intel Xeon).", "HSE06 single point of a crystal (12 atoms): 16 s on 16 vCPUs (Intel Xeon).", "search of a film's placings with PET-MAD (132 atoms): 141 s on 16 vCPUs (AMD EPYC).", "r²SCAN+rVV10 relaxation of a joined cell (132 atoms): 260 s on 16 vCPUs (AMD EPYC).", "r²SCAN+rVV10 relaxation of a bare slab, 2 runs (96 atoms): 97 to 120 s each on 16 vCPUs (Intel Xeon).", "r²SCAN+rVV10 relaxation of a bare film in the DFT code, 2 runs (36 atoms): 43 to 44 s each on 16 vCPUs (AMD EPYC)."]}